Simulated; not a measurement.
{"formula": "VIr", "space_group": "Cmmm", "property": "surface energy and work function", "of": {"face": "(1 0 0)", "terminations": ["V, with V at 0.54 Å beneath it as cut", "2 Ir, with V at 1.17 Å beneath it as cut"]}, "method": {"name": "r²SCAN on a slab", "program": "dft", "known_error": "In our r²SCAN tests on four faces of Fe and Ni, work functions were 0.25 to 1.0 eV too low, and Fe's mean surface energy matched measurement; other magnets' are untested."}, "notes": ["The slab was started in the crystal's magnetic order, and no other was tried at the face.", "The surface stress is rough: in our test on one face of a metal, it went from 0.8 to 1.9 N/m with the mesh and the thickness.", "The cut breaks 42.3 V–Ir (2.64 to 2.65 Å), 10.6 Ir–Ir (2.91 Å) and 5.3 V–V (2.34 Å) bonds per nm², for the two new faces together.", "The slab's two sides differ, so its energy and stress are their means, and any pair of numbers is in the order of the terminations.", "The slab is bare and stoichiometric. A learned potential (PET-OMat) chose its cut and starting positions, from which r²SCAN relaxed it, with its middle held. A reconstruction may have been missed, and no other thickness was tried.", "The values leave out spin–orbit coupling."], "caution": "The crystal's structure or ground state is in some doubt; see the notes after the results.", "structure": {"cell": {"a": 5.745, "b": 6.731, "c": 2.811}, "sites": [["V", "4g", 0.2034, 0, 0], ["Ir", "4j", 0, 0.2832, 0.5]], "relaxed_in": "r²SCAN", "starting_structure": "a measured one from the Crystallography Open Database", "slab": {"atoms": 16, "thickness_A": 11.5, "surface_cell": {"a": 2.81, "b": 6.73, "gamma": 90.0}}}, "values": {"mean_surface_energy_J_per_m2": 2.95, "work_function_eV": [3.97, 4.75], "mean_tensile_surface_stress_averaged_over_directions_N_per_m": 2.4, "outer_atoms_move_out_from_slab_middle_A": [{"V": -0.06}, {"Ir": -0.16}]}, "ground_state": {"method": "r²SCAN", "program": "dft", "energy_above_hull_meV_per_atom": 0, "magnetic_order": "antiferromagnetic", "kind_of_order_is_decided_in_this_method": false}, "notes_on_the_results": {"notes": ["Another cut of this face gives 2.98 J/m².", "The remaining notes are on the crystal's structure and ground state.", "The magnetic order is undecided, since the lowest states are too close to rank with confidence. DFT often gives a metal weak moments that the real one lacks, so this one's may not be real."]}, "run_times": {"this_property": ["The learned potential PET-OMat, first guess at the structure, which DFT may not use (4 atoms): 9 s on 4 vCPUs (Intel Xeon).", "The learned potential PET-OMat, screening and relaxations of candidate slabs, 3 runs (at most 96 atoms): from 24 s (1 face) to 2.1 min (12 faces) on 16 vCPUs (AMD EPYC), summing to 3.4 min.", "r²SCAN relaxation in a fixed cell, 6 runs (spin-polarised, cell with vacuum): from 1.7 min (12 atoms, 117 k-points, 4 steps) to 9.3 min (32 atoms, 39 k-points, 5 steps) on 16 vCPUs (AMD EPYC), summing to 31 min.", "r²SCAN single point, 10 runs (spin-polarised): from 49 s (4 atoms, 4,000 k-points) to 27 min (32 atoms, 100 k-points, cell with vacuum) on 16 vCPUs, summing to 52 min.", "r²SCAN relaxation in a fixed cell, with its SCF unconverged (12 atoms, 117 k-points, spin-polarised, cell with vacuum): 3.8 min on 16 vCPUs (AMD EPYC).", "Together these used 24 vCPU-hours.", "These runs were for 6 cuts of its faces together."]}}